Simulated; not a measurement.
{"formula": "HfAl3", "space_group": "I4/mmm", "property": "relaxed structure and ground state", "method": {"name": "B3LYP", "program": "dft", "in_general": "The crystal is relaxed with density functional theory in a plane-wave PAW code, using B3LYP, a hybrid functional that was fitted to molecules, with a fifth of exact exchange, with spin. DFT starts from a learned potential's guess (PET-MAD or PET-OMat) where that lies near the starting structure, and from the starting structure too where the guess goes far. A few collinear magnetic orders are tried wherever a moment survives, and the relaxation keeps the starting symmetry unless such an order lowers it. All this is at 0 K, for perfectly ordered crystals, without zero-point energy, spin–orbit coupling, a Hubbard U or long-range dispersion forces. Here r²SCAN relaxes each crystal first and searches its magnetic orders. B3LYP then relaxes it again on a coarser k-mesh, and its energy is corrected to the usual mesh by the change that r²SCAN shows between the two. In HSE06, where we tested it, that leaves an error of about 2 meV per atom in an insulator, and up to 20 in a metal. Where both functionals give a crystal no moments and a gap of over 0.15 eV, and r²SCAN shows that the coarser mesh displaces its structure, that is corrected in the same way."}, "notes": ["B3LYP began from r²SCAN's result, and ran on a coarser k-mesh. Its energy is corrected to the usual mesh by the change that r²SCAN shows between the two, which in a metal leaves it uncertain by 5 to 20 meV per atom."], "structure": {"cell": {"a": 4.008, "c": 17.279}, "sites": [["Hf", "4e", 0, 0, 0.1186], ["Al", "4c", 0, 0.5, 0], ["Al", "4d", 0, 0.5, 0.25], ["Al", "4e", 0, 0, 0.3762]], "relaxed_in": "B3LYP", "starting_structure": "a calculated one from the Materials Project", "before_relaxation": {"space_group": "I4/mmm", "cell": {"a": 3.97, "c": 17.086}, "sites": [["Hf", "4e", 0, 0, 0.1194], ["Al", "4c", 0, 0.5, 0], ["Al", "4d", 0, 0.5, 0.25], ["Al", "4e", 0, 0, 0.3751]]}}, "values": {"volume_Å3_per_atom": 17.35, "density_g_per_cm3": 6.21, "formation_energy_eV_per_atom": -0.457, "band_gap_eV": 0.0, "magnetic_order": "none"}, "notes_on_the_results": {"notes": ["Relaxed HfAl₃: space group I4/mmm, 8 atoms in the primitive cell, 17.35 Å³ per atom, 6.21 g/cm³", "Neighbours: Hf has 12 Al (4 at 2.84, 4 at 2.87 and 4 at 3.03 Å) [cuboctahedron]. Al1 has 8 Al (4 at 2.83 and 4 at 2.93 Å) and 4 Hf at 2.87 Å [cuboctahedron]. Al2 has 8 Al (4 at 2.83 and 4 at 2.96 Å) and 4 Hf at 3.03 Å [cuboctahedron]. Al3 has 4 Hf at 2.84 Å and 8 Al (4 at 2.93 and 4 at 2.96 Å) [cuboctahedron].", "Formation energy: −0.457 eV per atom, from hcp Hf (space group P6_3/mmc) and fcc Al (space group Fm-3m).", "Magnetism: no moments.", "r²SCAN had relaxed the crystal to 16.85 Å³ per atom.", "Band gap (B3LYP): none, so it is a metal."]}, "run_times": {"this_calculation": ["The learned potential PET-MAD, first guess at the structure, which DFT may not use (8 atoms): 7 s on 4 vCPUs (AMD EPYC).", "r²SCAN single point, 6 runs (8 atoms): from 3 s (147 k-points) to 14 s (243 k-points, spin-polarised, light settings) on 4 vCPUs, summing to 42 s.", "r²SCAN relaxation (8 atoms, 400 k-points, 5 steps): 15 s on 4 vCPUs (Intel Xeon Platinum 8488C).", "B3LYP relaxation (8 atoms, 147 k-points, 6 steps): 2.1 min on 16 vCPUs (AMD EPYC).", "Together these used 38 vCPU-minutes."]}}